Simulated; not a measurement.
{"formula": "Co3ZnIn2", "space_group": "P4/mmm", "property": "orbital make-up of the electronic states", "method": {"name": "r²SCAN, with Löwdin's projections of the states", "program": "our DFT code", "known_error": "In our tests on 61 crystals, our DFT code and VASP agreed within 0.05 eV on a centre and 1 point on a share nine times in ten, but another choice of orbitals often changes a share by 10 to 60% of itself, and typically moves a centre by 0.1 eV, or by 0.3 for an early metal's d and 0.7 for a metal's p."}, "notes": ["Our DFT code projects the states on free atoms' orbitals, made orthogonal by Löwdin's method, and our own script averages over energy, so counts and shares are approximate.", "A shell's centre is the mean energy of the middle 80% of its filled states, over all its element's atoms, and its marks are the means around their 10% and 90% points. Its count includes its share of the bonds, so a formally empty shell has one too.", "In our tests against measurement (in arXiv:1505.05245 and arXiv:2007.11150), r²SCAN put the d states of Zn and Cd 1.6 to 3.2 eV too high.", "Energies are from the Fermi level, and states are counted down to −12 eV, or −17 for Zn 3d, In 5s and In 5p. A shell may have gaps between its marks, so its centre is a mean and needn't be a level. Weight in a distant band can pull a mark far out, and the centre too.", "Densities of states are of both spins, and are converged to about 5%, except beside narrow peaks and in dips. Those at the Fermi level are averaged over about 0.1 eV, so beside a steep edge they take in its tail.", "The rest of the states lies in shells that aren't named, such as most elements' outer s, or in no orbital, as between the atoms. Most metals' empty p shells aren't projected on, so their neighbours' counts and shares take in part of that weight.", "These states are calculated without spin–orbit coupling, which would split In 5p.", "The remaining notes are on the crystal's structure and ground state.", "r²SCAN puts the magnetic metals Cr, Fe and Co too low in energy beside many of their compounds, so one that has been made can seem unstable, most of all where that element is among its competing phases.", "r²SCAN can give a metal moments that are too large, or that the real one lacks, and can choose the wrong order."], "caution": "The crystal's structure or ground state is in some doubt; see the notes after the results.", "values": {"filled_shells": {"Co 3d": {"electrons_per_atom": 8.0, "centre_eV": -1.9, "lower_mark_eV": -3.5, "upper_mark_eV": -0.6}, "Zn 3d": {"electrons_per_atom": 10.0, "centre_eV": -7.26, "lower_mark_eV": -7.5, "upper_mark_eV": -6.8}, "In 5s": {"electrons_per_atom": 1.1, "centre_eV": -6.72, "lower_mark_eV": -9.8, "upper_mark_eV": -3.1}, "In 5p": {"electrons_per_atom": 2.5, "centre_eV": -4.07, "lower_mark_eV": -8.2, "upper_mark_eV": -1.2}}, "states_at_the_fermi_level_per_eV_per_atom": 0.34, "mean_states_per_eV_per_atom_in_ranges_from_the_fermi_level": {"−1.5 to 0 eV": 1.26, "−0.3 to 0 eV": 0.46, "0 to 0.3 eV": 0.34, "0 to 1.5 eV": 0.53}, "shares_at_the_fermi_level_percent": {"Co 3d": 72, "In 5p": 12, "In 5s": 1, "Zn 3d": 1, "the rest": 14}, "states_at_the_fermi_level_per_eV_per_atom_of_its_element": {"Co 3d": 0.49, "Zn 3d": 0.018, "In 5s": 0.011, "In 5p": 0.12}}, "structure": {"cell": {"a": 3.087, "c": 8.976}, "sites": [["Co", "1a", 0, 0, 0], ["Co", "2g", 0, 0, 0.3512], ["Zn", "1d", 0.5, 0.5, 0.5], ["In", "2h", 0.5, 0.5, 0.1753]], "relaxed_in": "r²SCAN", "starting_structure": "a guess, made by putting other elements into a known structure and scaling its cell"}, "ground_state": {"method": "r²SCAN", "program": "our DFT code", "energy_above_hull_meV_per_atom": 190, "magnetic_order": "antiferromagnetic"}, "notes_on_the_results": {"notes": ["Within 1.5 eV of the Fermi level the density of states, per eV and atom and averaged over about 0.1 eV, is highest (2.15) at −1.10 eV. It stays above half of that from −2.23 to −0.53 eV, which reaches beyond those 1.5 eV. Within 1.5 eV of the Fermi level it is lowest (0.33) at +0.05 eV.", "The remaining notes are on the crystal's structure and ground state.", "In its magnetic order, a distortion strains the crystal by up to 1.9%, which is averaged out in the structure that is given."]}, "run_times": {"this_property": ["Our DFT code, r²SCAN single point with density of states (12 atoms, 396 k-points, 3,024-point k-mesh for the density of states, spin-polarised): 2.0 min on 16 vCPUs (AMD EPYC)."]}}